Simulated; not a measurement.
{"formula": "V2CoRh6", "space_group": "Fmmm", "property": "magnetic moments under pressure", "method": {"name": "r²SCAN, from cells of slightly less and more volume with the shape and atoms relaxed, at 0 K", "program": "dft", "known_error": "In our tests of r²SCAN on three strongly magnetic metals, the net moment's fall with pressure was within 12% of the measured one in two of them, but three times too small in YFe₂, and in 29 crystals whose d ln m/d ln V was 1 or more, another meta-GGA found no magnetic order in half, and typically differed by a factor of two in the rest."}, "notes": ["The remaining notes are on the crystal's structure and ground state.", "r²SCAN puts the magnetic metals Cr, Fe and Co too low in energy beside many of their compounds, so one that has been made can seem unstable, most of all where that element is among its competing phases.", "r²SCAN can give a metal moments that are too large, or that the real one lacks, and can choose the wrong order."], "values": {"log_moment_slope_with_log_volume": 3.75, "hydrostatic_bulk_modulus_GPa": 247}, "structure": {"cell": {"a": 3.815, "b": 10.883, "c": 11.502}, "sites": [["V", "8i", 0, 0, 0.3464], ["Co", "4a", 0, 0, 0], ["Rh", "8h", 0, 0.3384, 0], ["Rh", "16m", 0, 0.1548, 0.1687]], "relaxed_in": "r²SCAN", "starting_structure": "a calculated one from the Alexandria database"}, "ground_state": {"method": "r²SCAN", "program": "dft", "energy_above_hull_meV_per_atom": 89, "magnetic_order": "ferrimagnetic"}, "notes_on_the_results": {"notes": ["With 2% less and more volume (steps of 0.02 in ln V), and the shape and atoms relaxed, in the same magnetic order, the pressure changes by +5.20 and −4.69 GPa, which is a bulk modulus of 247 GPa. Each 1% of volume changes a by 0.34%, b by 0.31% and c by 0.35%.", "The integral of the spin density's size, which is 0.36 μB per atom, changes by −7.19% when squeezed and by +7.79% when stretched, so d ln m/d ln V is 3.75. The net moment changes by −0.059 and +0.063 μB per formula unit."]}, "run_times": {"this_property": ["r²SCAN relaxation in a fixed cell, 6 runs (9 atoms, 900 k-points, spin-polarised): from 39 s (3 steps) to 91 s (4 steps) on 16 vCPUs (Intel Xeon), summing to 5.1 min."]}}